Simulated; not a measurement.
{"formula": "Nb3In", "space_group": "Cmcm", "property": "optical response and colour of a metal", "method": {"name": "r²SCAN", "program": "dft", "known_error": "In our tests on 21 metals, its reflectance near 633 nm missed the measured one by 4 percentage points in the median, but by 19 to 28 in copper, TiN and AuAl₂, and in an earlier test by 38 in VN."}, "notes": ["The spectrum is that of independent particles, without local fields or spin–orbit coupling. The free electrons' damping isn't calculated, but taken as 0.1 eV. The transitions between bands are smeared by 0.1 eV, and their lifetimes, which would smooth peaks and dips, are left out.", "A reflectance is a flat surface's at normal incidence, and the colour is that of its mirror reflection in daylight. They and ε are means over polarisations. The film is free-standing and has that mean ε, and the sunlight is AM1.5G. The sphere is far smaller than the wavelength, and a value for a range is a mean over photon energy. The dip is the lowest clear local minimum from 390 to 750 nm, and its place is only rough.", "The lowest plasmon is taken as the first energy at which ε₁ rises through zero with an ε₂ under 2, or under 5 if that zero is sharp. The strongest peak of energy loss can lie far higher. Over 8 eV ε₁ often grazes zero, so the plasmon can be many eV wide, and another zero could have counted. Its energy hasn't been tested against measurement."], "structure": {"cell": {"a": 6.373, "b": 9.783, "c": 4.808}, "sites": [["Nb", "4c", 0, 0.1319, 0.25], ["Nb", "8g", 0.2459, 0.8937, 0.25], ["In", "4c", 0, 0.6488, 0.25]], "relaxed_in": "r²SCAN", "starting_structure": "a calculated one from the Alexandria database"}, "values": {"unscreened_plasma_energy_of_free_electrons_eV": 3.03, "least_unscreened_plasma_energy_over_polarisations_eV": 2.77, "polarisation_of_plasmon_and_onset": "along c", "lowest_plasmon_eV": 19.36, "interband_onset_eV": null, "reflectance_percent": {"450 nm": 54, "550 nm": 55, "633 nm": 58, "650 nm": 58}, "permittivity_at_633_nm": {"ε1": -0.32, "ε2": 25}, "dip_in_reflectance": {"wavelength_nm": 490, "reflectance_percent": 51}, "interband_ε2": {"0.5 eV": 70, "0.75 eV": 56, "1 eV": 47, "1.25 eV": 40, "1.5 eV": 38, "2 eV": 25, "3 eV": 22, "5 eV": 11}, "plasmonic_quality_−ε1/ε2_at_633_nm": 0.01, "colour_CIELAB": {"L*": 79, "a*": 2, "b*": 2, "C*": 3}, "sunlight_absorbed_by_an_opaque_piece_percent": 40, "daylight_through_a_10_nm_film_percent": 19, "width_of_hyperbolic_range_eV": 0.0, "absorption_of_a_small_sphere_in_water_um2_per_um3": {"400 to 700 nm": 11, "700 to 1350 nm": 3.7}, "mean_interband_ε2_from_800_to_2500_nm": 49}, "ground_state": {"method": "r²SCAN", "program": "dft", "energy_above_hull_meV_per_atom": 11, "magnetic_order": "none"}, "notes_on_the_results": {"notes": ["The free electrons' plasma energy is 3.03 eV (3.0 along a, 2.8 along b and 3.3 along c). The plasmon is given for light polarised along c, where the crystal conducts best. That polarisation's ε₁ first rises through zero at 0.81 eV, but with an ε₂ of 51 that is too damped to count as a plasmon. The lowest zero that is sharp, or has little loss, is the plasmon at 19.36 eV.", "For light polarised along c, the ε₂ of the transitions between bands is already over 1 at 0.3 eV, the lowest energy that is looked at, so no onset is given. A clear window, in which it stays under 1 just above the plasmon, is looked for only where the plasmon lies under 5 eV.", "At 633 nm, by axis, ε is −2.2 + 22i along a, 1.2 + 26i along b and 0.04 + 27i along c.", "The absorption of a small sphere of it in water has no strong, clear peak between 0.5 and 5 eV, but rises to 47 μm² per μm³ by 5 eV. The sphere's plasmon needs ε₁ near −3.5 and a small ε₂.", "From 2.72 eV to 3.19 eV, ε₁ is negative for one polarisation and positive for another, and that is the widest of several such stretches. But to count as hyperbolic it has to be larger in size than ε₂ in both, and no such range is 0.05 eV wide. Within that stretch it comes nearest at 3.00 eV, where ε is 2.5 + 26i along a, 2.0 + 20i along b and −2.2 + 21i along c.", "The remaining notes are on the crystal's structure and ground state.", "The crystal lies 11 meV per atom above another structure of this formula, one from Alexandria in space group P4/mmm."]}, "run_times": {"this_property": ["r²SCAN single point with independent-particle optics (8 atoms, 420 k-points, 210-point k-mesh for the optics, 127 bands, k·p interpolation between the k-points): 2.9 min on 4 vCPUs (Intel Xeon)."]}}